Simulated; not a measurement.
{"formula": "C6H6N6S", "space_group": "P2_1/c", "property": "spin–orbit splittings at the band edges", "method": {"name": "r²SCAN with spin–orbit coupling", "program": "dft", "known_error": "In our tests on 11 semiconductors with no atom heavier than tellurium, r²SCAN's split-off energies were typically 5% under the measured ones (in Carrier and Wei, arXiv:cond-mat/0403409), while its gaps are usually too narrow, and its spin splittings have had only one test against measurement (Sakano et al., arXiv:1205.3005)."}, "notes": ["The bands, and so the gap, were made self-consistent with spin–orbit coupling, with no atom moved.", "The crystal has an inversion, which with time reversal keeps every level twofold, so no band's spins are split.", "Coordinates of k are in the reciprocal axes of the conventional cell.", "The remaining notes are on the crystal's structure and ground state.", "In a crystal of molecules, the gap in r²SCAN+rVV10 was typically 35 to 45% narrower than by G₀W₀ in our tests."], "values": {"r²SCAN_gap_without_the_coupling_eV": 3.86, "r²SCAN_gap_with_the_coupling_eV": 3.85, "valence_top_at": "near k = (0.04, 0.46, 0.13)", "conduction_bottom_at": "zone-boundary point k = (0.5, 0.5, 0)", "valence_spin_splitting_meV": 0, "valence_spin_splitting_coefficient_α_eV_Å": 0, "conduction_spin_splitting_meV": 0, "conduction_spin_splitting_coefficient_α_eV_Å": 0}, "structure": {"cell": {"a": 13.262, "b": 8.017, "c": 7.517, "beta": 101.63}, "sites": [["C", "4e", 0.0727, 0.0775, 0.315], ["C", "4e", 0.1512, 0.0106, 0.2412], ["C", "4e", 0.2537, 0.7461, 0.1472], ["C", "4e", 0.2766, 0.5802, 0.1818], ["C", "4e", 0.3421, 0.1054, 0.2904], ["C", "4e", 0.365, 0.5025, 0.6385], ["H", "4e", -0.0058, 0.035, 0.2986], ["H", "4e", 0.2253, 0.4762, 0.1846], ["H", "4e", 0.3181, 0.0367, 0.0095], ["H", "4e", 0.3658, 0.2327, 0.2681], ["H", "4e", 0.3857, 0.0635, 0.422], ["H", "4e", 0.4462, 0.0101, 0.1346], ["N", "4e", 0.1091, 0.2128, 0.4139], ["N", "4e", 0.2061, 0.2323, 0.408], ["N", "4e", 0.233, 0.1123, 0.3012], ["N", "4e", 0.3466, 0.6786, 0.6629], ["N", "4e", 0.3802, 0.5636, 0.2169], ["N", "4e", 0.4228, 0.7103, 0.2081], ["S", "4e", 0.1375, 0.6502, 0.5819]], "relaxed_in": "r²SCAN+rVV10", "starting_structure": "a measured one from the Crystallography Open Database"}, "ground_state": {"method": "r²SCAN+rVV10", "program": "dft", "energy_above_hull_meV_per_atom": 334, "magnetic_order": "none"}, "notes_on_the_results": {"notes": ["Without the coupling, neither edge is a threefold level that lies clear of the other bands, so no split-off energy is given.", "The remaining notes are on the crystal's structure and ground state.", "Its volume ends 7% smaller than in the measured structure from which it began. The calculation leaves out thermal and zero-point expansion."]}, "run_times": {"this_property": ["r²SCAN single point, 2 runs (76 atoms): 9 s (12 k-points) and 30 s (60 k-points) on 16 vCPUs (Intel Xeon).", "r²SCAN single point with band energies, 2 runs (76 atoms, 12 k-points): 18 s (bands at 18 k-points) and 52 s (bands at 60 k-points) on 16 vCPUs (Intel Xeon).", "r²SCAN+SOC single point with band energies (76 atoms, 12 k-points, with a search for the band edges over many further k-points): 64 s on 16 vCPUs (Intel Xeon).", "Together these used 46 vCPU-minutes."]}}